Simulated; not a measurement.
{"formula": "Cs5P2I", "space_group": "I4/mcm", "property": "electric field gradients and quadrupole couplings", "method": {"name": "r²SCAN+rVV10", "program": "dft", "known_error": "In our tests on 74 crystals, 83 quadrupole couplings of various elements lay typically 10% from the measured ones, and within 25% four times in five, though small ones can be far off."}, "notes": ["The gradients are for atoms at rest. Vzz is the tensor's principal value of largest size. A coupling is the size of eQVzz/h, for the isotope's tabulated quadrupole moment Q (Stone, IAEA, INDC(NDS)-0833, 2021). A site's number counts its element's sites in the structure's order.", "Spin–orbit coupling is left out, which can move the gradients at and beside I. In our tests it moved some heavy elements' by next to nothing, and Bi's in Bi₂Se₃ by over half."], "caution": "The crystal's structure or ground state is in some doubt; see the notes after the results.", "values": {"sites": {"Cs1": {"Vzz_1e21_V_per_m2": 11.5, "asymmetry": 0.0, "isotope": "133Cs", "quadrupole_coupling_size_MHz": 0.95, "highest_NQR_line_MHz": 0.204}, "Cs2": {"Vzz_1e21_V_per_m2": -9.27, "asymmetry": 0.71, "isotope": "133Cs", "quadrupole_coupling_size_MHz": 0.769, "highest_NQR_line_MHz": 0.156}, "P": {"Vzz_1e21_V_per_m2": 10.4, "asymmetry": 0.08}, "I": {"Vzz_1e21_V_per_m2": 3.06, "asymmetry": 0.0, "Vzz_axis": "along c", "isotope": "127I", "quadrupole_coupling_size_MHz": 50.9, "highest_NQR_line_MHz": 15.3}}}, "structure": {"cell": {"a": 9.205, "c": 16.582}, "sites": [["Cs", "4c", 0, 0, 0], ["Cs", "16l", 0.1844, 0.6844, 0.1314], ["P", "8h", 0.4116, 0.9116, 0], ["I", "4a", 0, 0, 0.25]], "relaxed_in": "r²SCAN+rVV10", "starting_structure": "a calculated one from the Alexandria database"}, "ground_state": {"method": "r²SCAN+rVV10", "program": "dft", "energy_above_hull_meV_per_atom": 9, "magnetic_order": "none"}, "notes_on_the_results": {"notes": ["By Löwdin's projections, I's p orbital along the axis of Vzz holds 1.75 electrons, and the two across it 1.77 each on average. These counts move charge from anions to cations, so they compare only between sites with like neighbours, and to about 0.03 electron. In our tests an imbalance of under 0.2 electron followed the gradient poorly.", "The remaining notes are on the crystal's structure and ground state.", "In r²SCAN+rVV10, a gap as narrow as this crystal's is often half the real one, or less."]}, "run_times": {"this_property": ["r²SCAN+rVV10 single point with electric field gradients (16 atoms, 75 k-points): 57 s on 4 vCPUs (Intel Xeon).", "r²SCAN+rVV10 single point (16 atoms, 75 k-points): 73 s on 4 vCPUs (Intel Xeon).", "Together these used 8.7 vCPU-minutes."]}}